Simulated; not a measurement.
{"formula": "MgBeSn2P4", "space_group": "I-4", "property": "infrared spectrum", "method": {"name": "r²SCAN, from the harmonic vibrations at Γ and the Born charges", "program": "dft", "known_error": "In our tests of r²SCAN on 200 measured infrared and Raman lines of 41 crystals, half of the frequencies were within 1.6% and nine in ten within 7%, soft ones worst, but no intensity was compared with a measurement."}, "notes": ["By symmetry, the optical modes are 3A, seen in Raman spectra alone; and 6B + 6E, seen in both Raman and infrared spectra.", "Only a few kinds of bond are examined in naming a mode's motion, so it may also stretch others.", "The lines are at their harmonic, transverse frequencies. Stability away from Γ wasn't calculated. Intensities are areas, averaged over directions and for a mole of the formula as it's written. A relative one has the largest as 100, and is null where symmetry forbids the line. Brackets give the direction of the field that is absorbed. Only the main shares of the kinetic energy are given.", "The values leave out spin–orbit coupling.", "The remaining notes are on the crystal's structure and ground state.", "The gap in r²SCAN is typically 20 to 30% too narrow, by our tests."], "structure": {"cell": {"a": 5.613, "c": 11.34}, "sites": [["Mg", "2a", 0, 0, 0], ["Be", "2c", 0, 0.5, 0.25], ["Sn", "2b", 0, 0, 0.5], ["Sn", "2d", 0, 0.5, 0.75], ["P", "8g", 0.2251, 0.2739, 0.1346]], "relaxed_in": "r²SCAN", "starting_structure": "a calculated one from the Open Quantum Materials Database"}, "values": {"infrared_active_lines": 12, "strongest_line_cm-1": 477, "its_intensity_km_per_mol": 1102, "total_intensity_km_per_mol": 3103, "highest_polar_longitudinal_frequency_cm-1": 532, "lines": [{"frequency_cm-1": 96, "symmetry": "E (⊥ c)", "relative_intensity": 0, "raman_active": true, "kinetic_energy": "Sn 76%, P 19%"}, {"frequency_cm-1": 125, "symmetry": "B (∥ c)", "relative_intensity": 0, "raman_active": true, "kinetic_energy": "Sn 74%, P 15%"}, {"frequency_cm-1": 142, "symmetry": "B (∥ c)", "relative_intensity": 5, "raman_active": true, "kinetic_energy": "P 39%, Sn 31%, Mg 23%"}, {"frequency_cm-1": 161, "symmetry": "E (⊥ c)", "relative_intensity": 3, "raman_active": true, "kinetic_energy": "P 45%, Mg 31%, Sn 19%"}, {"frequency_cm-1": 274, "symmetry": "E (⊥ c)", "relative_intensity": 24, "raman_active": true, "kinetic_energy": "P 51%, Sn 29%", "motion": "stretches Sn–P"}, {"frequency_cm-1": 289, "symmetry": "A", "relative_intensity": null, "raman_active": true, "kinetic_energy": "P 100%", "motion": "stretches Be–P symmetrically"}, {"frequency_cm-1": 301, "symmetry": "B (∥ c)", "relative_intensity": 5, "raman_active": true, "kinetic_energy": "P 59%, Sn 21%", "motion": "bends BeP₄ groups"}, {"frequency_cm-1": 301, "symmetry": "A", "relative_intensity": null, "raman_active": true, "kinetic_energy": "P 100%", "motion": "turns BeP₄ groups"}, {"frequency_cm-1": 329, "symmetry": "E (⊥ c)", "relative_intensity": 13, "raman_active": true, "kinetic_energy": "P 85%", "motion": "stretches Sn–P"}, {"frequency_cm-1": 332, "symmetry": "B (∥ c)", "relative_intensity": 32, "raman_active": true, "kinetic_energy": "P 81%", "motion": "stretches Sn–P"}, {"frequency_cm-1": 333, "symmetry": "A", "relative_intensity": null, "raman_active": true, "kinetic_energy": "P 100%", "motion": "bends BeP₄ groups"}, {"frequency_cm-1": 356, "symmetry": "E (⊥ c)", "relative_intensity": 50, "raman_active": true, "kinetic_energy": "P 50%, Mg 46%", "motion": "stretches Mg–P"}, {"frequency_cm-1": 394, "symmetry": "B (∥ c)", "relative_intensity": 14, "raman_active": true, "kinetic_energy": "P 57%, Mg 42%", "motion": "stretches Mg–P"}, {"frequency_cm-1": 477, "symmetry": "E (⊥ c)", "relative_intensity": 100, "raman_active": true, "kinetic_energy": "Be 81%, P 18%", "motion": "stretches Be–P antisymmetrically"}, {"frequency_cm-1": 520, "symmetry": "B (∥ c)", "relative_intensity": 35, "raman_active": true, "kinetic_energy": "Be 82%, P 17%", "motion": "stretches Be–P antisymmetrically"}]}, "ground_state": {"method": "r²SCAN", "program": "dft", "energy_above_hull_meV_per_atom": 30, "magnetic_order": "none"}, "notes_on_the_results": {"notes": ["The Born charges, as means over directions and each element's atoms, are 1.81 for Mg, 1.42 for Be, 2.56 for Sn and −2.09 for P."]}, "run_times": {"this_property": ["r²SCAN DFPT Γ-point phonons, permittivity and Born charges with their ground state (8 atoms, 75 k-points, further k-points of its own for the field's response): 62 s on 4 vCPUs (Intel Xeon Platinum 8488C)."]}}